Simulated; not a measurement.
{"material": "P6₃/mmc Ru(0001) on I4/mcm W₅Si₃(101)", "family": "joints between two conductors", "design": {"substrate": "W5Si3", "film": "Ru", "fit": 1}, "method": "One abrupt interface between two stoichiometric slabs in vacuum, at 0 K, with the film strained to the substrate. Indices are on the axes of each space group's standard setting. Each crystal was relaxed beforehand in r²SCAN+rVV10 in VASP. The learned potential PET-MAD ranked its faces and endings, and with D3 chose the arrangement, and but for magnetic metals and some other magnets set the film's thinning and inner displacements and each slab's far face, which DFT holds as they are. r²SCAN+rVV10 in our DFT code (PAW, 480 eV, dipole correction) relaxed up to 6 Å on each side of the interface, and the same atoms of each slab alone, for up to three pairs of endings. The values are those of the pair with the highest work of separation less the cost of its two cuts, which is the potential's less what the bare slabs gain in DFT.", "check_against_measurements": {"summary": "The works were compared with published values for 30 pairs. The 6 pairs of solid elements, whose values rest on estimated surface energies, were 0.27 J/m² off (root mean square), but the 24 of a metal on a carbide, nitride or boride, mostly measured as liquid drops and then raised by 28% (the median by which the solid metals' calculated surface energies exceed their liquids' measured surface tensions), were 1.3 J/m² too high on average, and their differences hardly beat predicting none (1.15 against 1.26 J/m²). The work functions of 41 faces, nearly all of elements, were 0.31 eV off, and 0.11 eV too low on average. Works between other compounds, and the distance, are unchecked. About a fifth of the library was added after this comparison: most of its magnets, ordered alloys and semimetals, every crystal of over 24 atoms, and those with Pr, Nd or a noble gas.", "properties": {"work of separation": {"bar": "missed, with an error in a change of 1.18 J/m², against a bar of 0.45 and 1.44 for predicting no change", "least_change_taken_as_resolved": "1.45 J/m²"}, "contact potential": {"bar": "missed, with an error in a change of 0.41 eV, against a bar of 0.30 and 0.82 for predicting no change", "least_change_taken_as_resolved": "0.45 eV"}}}, "warnings": ["Nothing tests how far the two crystals would react in time, or whether this interface could be grown. Other faces, endings or oxygen contents can give very different values."], "substrate": {"formula": "W5Si3", "space_group": "I4/mcm", "lattice_lengths_A": [9.595, 9.595, 4.925], "face": "(101)", "cells_in_the_ending": 1, "outer_planes_before_relaxing": "W, WSi at 0.5 Å, W₂Si at 0.8 Å, Si at 1.1 Å", "on_the_relaxed_bare_face": "each element's outermost atom lies at a depth of 0.0 Å for W and 0.1 Å for Si", "bare_work_function_eV": 4.78}, "film": {"formula": "Ru", "space_group": "P6_3/mmc", "lattice_lengths_A": [2.699, 2.699, 4.267], "face": "(0001)", "cells_in_the_ending": 1, "outer_planes_before_relaxing": "Ru, Ru at 2.1 Å", "note": "The lattice lengths are the unstrained crystal's, and the bare levels the strained film's.", "bare_work_function_eV": 5.08}, "fit": "8 cells of Ru(0001) on 1 of W₅Si₃(101), with [5-4-10] along [1-1-1], in 51.7 Å² and 96 atoms; the film is strained by +2.6% and −0.1% in the plane and −0.4% along its normal", "values": {"work_of_separation_J_per_m2": 5.33, "shortest_distance_across_A": 2.42, "contact_potential_eV": 0.3}, "standard_errors": {}, "definitions": {"work_of_separation_J_per_m2": "The energy to part the interface into two relaxed slabs, with the film still strained.", "shortest_distance_across_A": "The shortest distance between an atom of the substrate and one of the film.", "contact_potential_eV": "The film's work function less the substrate's, on the bare faces that join."}, "search": ["the learned potential PET-MAD, with D3's dispersion, relaxed 48 placings of 3 pairs of endings, and has a work of separation of 5.44 J/m² for this one", "W₅Si₃ ends, before relaxing and in one cell of its face, in W, WSi at 0.5 Å, W₂Si at 0.8 Å, Si at 1.1 Å", "Ru ends, before relaxing and in one cell of its face, in Ru, Ru at 2.1 Å"], "other_endings": ["in the same DFT with W₅Si₃ ending in WSi, W₂Si at 0.4 Å, Si at 0.7 Å, W at 1.1 Å, which ranks 0.36 J/m² behind: contact potential +0.41 eV and work of separation 5.21 J/m², with a bare work function of 4.67 eV for W₅Si₃ and Ru–Si nearest across (its joined cell's furthest atom, of Ru, moved 0.37 Å)", "in the same DFT with W₅Si₃ ending in W, W at 0.7 Å, WSi at 1.2 Å, W₂Si at 1.5 Å, which ranks 0.70 J/m² behind: contact potential +0.66 eV and work of separation 4.89 J/m², with a bare work function of 4.42 eV for W₅Si₃ and Ru–W nearest across (its joined cell's furthest atom, of W, moved 0.53 Å)"], "bonding": "shortest distance across 2.42 Å (Ru–Si, the film's atom first); contacts within 1.17 times their covalent radii and 0.7 Å of both atoms' shortest: Ru–Si 17.4 per nm² at 2.42–2.72 Å, Ru–W 23.2 per nm² at 2.54–2.93 Å", "structure": {"cell_A": [[7.218, 0.0, 0.0], [0.84, 7.169, 0.0], [0.0, 0.0, 38.4]], "symbols": "W Si W W Si W Si W W Si W W Si W Si W W Si W W Si W Si W W Si W W Si W Si W W Si W W Si W Si W W Si W W Si W Si W Ru Ru Ru Ru Ru Ru Ru Ru Ru Ru Ru Ru Ru Ru Ru Ru Ru Ru Ru Ru Ru Ru Ru Ru Ru Ru Ru Ru Ru Ru Ru Ru Ru Ru Ru Ru Ru Ru Ru Ru Ru Ru Ru Ru Ru Ru Ru Ru", "substrate_atoms": 48, "positions_from_the_learned_potential_A": [[6.86, 3.23, 7.2], [3.03, 0.55, 7.4], [5.95, 6.19, 7.7], [0.5, 0.77, 7.54], [4.47, 4.11, 7.38], [2.23, 2.97, 7.97], [1.09, 5.26, 7.72], [5.06, 1.73, 8.39], [3.24, 5.76, 8.98], [7.35, 2.3, 9.58], [6.1, 4.46, 9.66], [7.82, 6.93, 9.73], [3.8, 3.39, 9.83], [2.41, 1.17, 9.97], [5.23, 6.82, 10.18], [1.45, 4.17, 10.59], [5.27, 1.8, 11.21], [2.33, 6.33, 11.59], [4.31, 4.81, 11.87], [6.99, 6.2, 11.97], [2.95, 2.63, 12.0], [0.61, 1.52, 12.1], [6.55, 3.67, 12.34], [3.46, 0.21, 12.75], [1.58, 4.27, 13.41], [5.71, 0.81, 13.81], [4.42, 2.99, 14.04], [6.12, 5.45, 14.17], [2.11, 1.86, 14.17], [1.6, 6.84, 14.26], [3.56, 5.33, 14.57], [7.0, 2.67, 14.93], [3.58, 0.31, 15.63], [0.61, 4.79, 16.01], [2.61, 3.3, 16.23], [5.25, 4.76, 16.43], [1.26, 1.11, 16.35], [6.23, 0.03, 16.36], [4.93, 2.23, 16.49], [2.58, 5.88, 17.15], [7.14, 2.7, 17.85], [4.45, 6.23, 18.73], [2.65, 1.52, 18.38], [4.47, 3.65, 18.6], [0.45, 0.24, 18.74], [6.9, 5.38, 18.5], [1.91, 4.0, 18.78], [5.23, 0.94, 18.68], [4.67, 3.52, 31.2], [5.72, 2.33, 29.16], [4.66, 3.52, 27.02], [5.71, 2.34, 24.92], [4.66, 3.52, 22.81], [5.74, 2.39, 20.7], [2.07, 4.41, 31.2], [3.12, 3.23, 29.16], [2.06, 4.42, 27.02], [3.1, 3.25, 24.9], [2.05, 4.45, 22.74], [3.11, 3.17, 20.72], [5.25, 0.83, 31.2], [7.15, 6.81, 29.16], [5.25, 0.83, 27.02], [7.16, 6.82, 24.9], [5.24, 0.86, 22.81], [7.14, 6.82, 20.73], [2.65, 1.72, 31.2], [3.7, 0.54, 29.16], [2.65, 1.73, 27.02], [3.7, 0.53, 24.91], [2.63, 1.72, 22.83], [3.66, 0.56, 20.76], [7.27, 2.62, 31.2], [1.1, 1.44, 29.16], [7.26, 2.63, 27.02], [1.09, 1.43, 24.92], [7.26, 2.62, 22.84], [1.1, 1.49, 20.67], [4.08, 6.21, 31.2], [5.13, 5.02, 29.16], [4.07, 6.21, 27.02], [5.12, 5.04, 24.91], [4.04, 6.2, 22.77], [5.18, 5.03, 20.72], [1.48, 7.1, 31.2], [2.53, 5.92, 29.16], [1.47, 7.11, 27.02], [2.52, 5.92, 24.91], [1.51, 7.1, 22.74], [2.53, 5.92, 20.46], [6.68, 5.31, 31.2], [0.51, 4.13, 29.16], [6.68, 5.32, 27.02], [0.53, 4.13, 24.91], [6.69, 5.3, 22.83], [7.69, 4.09, 20.71]], "relaxed_positions_A": [[6.86, 3.23, 7.2], [3.03, 0.55, 7.4], [5.95, 6.19, 7.7], [0.5, 0.77, 7.54], [4.47, 4.11, 7.38], [2.23, 2.97, 7.97], [1.09, 5.26, 7.72], [5.06, 1.73, 8.39], [3.24, 5.76, 8.98], [7.35, 2.3, 9.58], [6.1, 4.46, 9.66], [7.82, 6.93, 9.73], [3.8, 3.39, 9.83], [2.41, 1.17, 9.97], [5.23, 6.82, 10.18], [1.45, 4.17, 10.59], [5.27, 1.8, 11.21], [2.33, 6.33, 11.59], [4.31, 4.81, 11.87], [6.99, 6.2, 11.97], [2.95, 2.63, 12.0], [0.61, 1.52, 12.1], [6.55, 3.67, 12.34], [3.46, 0.21, 12.75], [1.58, 4.27, 13.41], [5.71, 0.81, 13.81], [4.43, 3.0, 14.07], [6.13, 5.45, 14.21], [2.12, 1.85, 14.19], [1.63, 6.83, 14.23], [3.57, 5.33, 14.58], [7.01, 2.66, 14.89], [3.62, 0.31, 15.65], [0.59, 4.77, 16.06], [2.61, 3.3, 16.24], [5.23, 4.79, 16.49], [1.28, 1.1, 16.38], [6.26, 0.02, 16.36], [4.95, 2.25, 16.53], [2.59, 5.89, 17.12], [7.15, 2.69, 17.84], [4.47, 6.23, 18.79], [2.65, 1.49, 18.44], [4.47, 3.64, 18.67], [0.46, 0.24, 18.8], [6.91, 5.4, 18.53], [1.9, 3.99, 18.83], [5.26, 0.95, 18.7], [4.66, 3.51, 31.27], [5.71, 2.33, 29.23], [4.66, 3.52, 27.09], [5.7, 2.34, 24.99], [4.65, 3.51, 22.89], [5.71, 2.38, 20.75], [2.06, 4.41, 31.27], [3.11, 3.22, 29.23], [2.06, 4.41, 27.09], [3.09, 3.24, 24.97], [2.04, 4.44, 22.82], [3.08, 3.19, 20.79], [5.25, 0.82, 31.27], [7.14, 6.81, 29.23], [5.24, 0.83, 27.09], [7.14, 6.82, 24.96], [5.23, 0.86, 22.89], [7.13, 6.83, 20.81], [2.65, 1.72, 31.27], [3.7, 0.54, 29.23], [2.64, 1.72, 27.09], [3.69, 0.54, 24.98], [2.63, 1.72, 22.9], [3.67, 0.57, 20.82], [7.26, 2.61, 31.27], [1.1, 1.43, 29.23], [7.26, 2.62, 27.09], [1.08, 1.43, 24.97], [7.24, 2.64, 22.9], [1.1, 1.48, 20.77], [4.08, 6.2, 31.27], [5.13, 5.02, 29.23], [4.07, 6.2, 27.09], [5.11, 5.03, 24.97], [4.04, 6.2, 22.84], [5.15, 5.03, 20.8], [1.47, 7.09, 31.27], [2.52, 5.91, 29.23], [1.47, 7.1, 27.09], [2.51, 5.92, 24.96], [1.49, 7.1, 22.83], [2.51, 5.93, 20.65], [6.68, 5.3, 31.27], [0.51, 4.12, 29.23], [6.67, 5.31, 27.09], [0.51, 4.13, 24.98], [6.69, 5.3, 22.9], [7.67, 4.13, 20.79]], "largest_force_eV_per_A": 0.047}, "run_times": ["structure search with the learned potential PET-MAD and D3 (96 atoms): 110 s on 16 vCPUs (AMD EPYC).", "r²SCAN+rVV10 relaxation of a slab in our DFT code, 7 runs (48 to 96 atoms): 72 to 355 s each on 16 vCPUs (AMD EPYC, Intel Xeon).", "r²SCAN+rVV10 single point of a slab in our DFT code, 7 runs (48 to 96 atoms): 60 to 872 s each on 16 vCPUs (AMD EPYC, Intel Xeon)."]}